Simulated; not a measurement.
{"formula": "Hf2Ni9Te", "space_group": "P4/mmm", "property": "plasma frequency and Fermi velocity", "method": {"name": "r²SCAN", "program": "The DFT code and BoltzTraP2 26.3.1", "known_error": "In our tests on 28 metals, its plasma frequencies missed the measured ones by 13% in the median and were mostly too high, most of all in the magnets Fe and FeSn, at 1.7 and 2.6 times the measured."}, "notes": ["BoltzTraP2 interpolated the bands from 1197 irreducible k-points. The sums over the Fermi surface are at 300 K, without spin–orbit coupling. The plasma frequency is Drude's, unscreened. All electrons are taken to have one mean free path λ, which isn't calculated. Correlations that make electrons heavier are left out.", "These are the figures of the magnetic order that is given, and can change much with that order."], "caution": "The crystal's structure or ground state is in some doubt; see the notes after the results.", "structure": {"cell": {"a": 3.695, "c": 11.151}, "sites": [["Hf", "2g", 0, 0, 0.3349], ["Ni", "1c", 0.5, 0.5, 0], ["Ni", "2e", 0, 0.5, 0.5], ["Ni", "2h", 0.5, 0.5, 0.3343], ["Ni", "4i", 0, 0.5, 0.17], ["Te", "1a", 0, 0, 0]], "relaxed_in": "r²SCAN", "starting_structure": "a calculated one from the Alexandria database"}, "values": {"plasma_frequency_eV": 2.18, "rms_fermi_velocity_1e5_m_per_s": 2.61, "resistivity_times_mean_free_path_1e-16_ohm_m2": 30.1, "lowest_plasma_frequency_eV": 0.64, "highest_plasma_frequency_eV": 2.63, "resistivity_times_mean_free_path_along_best_axis_1e-16_ohm_m2": 20.9, "resistivity_times_mean_free_path_along_worst_axis_1e-16_ohm_m2": 257}, "ground_state": {"method": "r²SCAN", "program": "dft", "energy_above_hull_meV_per_atom": 100, "magnetic_order": "antiferromagnetic"}, "notes_on_the_results": {"notes": ["The plasma frequency is 2.63 eV in the ab plane and 0.64 along c, with a root mean square of 2.18. On their own k-mesh, these sums have 0.34 states per eV and atom at the Fermi level.", "The resistivity times λ is 20.9 × 10⁻¹⁶ Ω m² in the ab plane and 257 along c, with a harmonic mean of 30.1.", "The remaining notes are on the crystal's structure and ground state.", "DFT often gives a metal weak moments that the real one lacks, so this one's may not be real."]}, "run_times": {"this_property": ["r²SCAN single point with band energies, 20 runs (24 atoms, 392 k-points, spin-polarised): from 60 s (bands at 151 k-points) to 4.0 min (bands at 200 k-points) on 16 vCPUs, summing to 53 min.", "BoltzTraP2, band interpolation and Boltzmann transport, 5 runs (24 atoms, 28 bands): from 7 s (84 irreducible k-points) to 24 s (1,197 irreducible k-points) on 4 vCPUs (AMD EPYC), summing to 59 s.", "Together these used 14 vCPU-hours."]}}